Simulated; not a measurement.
{"step": "CH3C(O)2CC(CH)O* → CH3C(O)O* + CHC(C)O*", "face": "Ru(10-15)", "about": "Part of a network of reactions for the thermal atomic layer deposition of Ru on itself. The slab was cut from the crystal at rev-vdW-DF2's lattice (a = 2.711, c = 4.276 Å), and is 7.2 Å thick, with its lowest 50% of atoms held. It has narrow (0001) terraces, between steps of both close-packed sorts. In rev-vdW-DF2's tests of this slab with Cl, CO and an adatom, a finer k-mesh than the energies' moved an energy of adsorption by up to 0.01 eV (0.6%), a wider cell (where the site was the same) by 0.01 eV (0.6%), and more held layers by 0.13 eV (7.0%), where the percentages are of those energies' mean size.", "method": "Plane-wave PAW DFT in our DFT code. rev-vdW-DF2 made the structures and vibrations, from starts that learned potentials proposed, and r²SCAN+rVV10, optB88-vdW and RPBE are single points on those structures. optB88-vdW is close kin to rev-vdW-DF2, so their agreement shows little, and RPBE has no dispersion, so it binds large fragments too weakly. A star marks what is adsorbed. Each fragment is alone in its cell on a clean face, where a film that grows is crowded and rough. Energies are electronic, with no zero-point energy unless they say so. The slab is Ru80, with its lowest 40 atoms held, in a cell of 1.35 nm² by 25 Å, with a dipole correction. Its k-mesh is 2×2 shifted for structures and 3×3 for energies, which are extrapolated from a Gaussian smearing of 0.2 eV. Each energy had a search for lower electronic states. rev-vdW-DF2's also tested for a magnet, and the other methods have spin only where it found one. Wavenumbers are with the slab held still, so by the reduced mass the stretch of a bond to one of its atoms is too low, by up to about half where that atom is much the lighter. Reactants and products are each at their lowest found, and apart, from runs that aren't among those timed here. Atoms count as bonded within 1.22 times the sum of their covalent radii plus 0.1 Å, and hollows of different stacking aren't told apart.", "search": "The learned potential PET-MAD began 18 scans and 40 guesses with the bonds half made, and refined the lowest, which it also tried at 24 other places. Another learned potential climbed from 32 copies of the lowest tops. A second search began from a low pose of CH3C(O)2CC(CH)O* that DFT had relaxed. DFT tried 5 of the lowest paths, and a lower one may exist. Moves between sites and conformers are taken to be faster than the step. One calculator jumped between all these structures, which is the likely cause of any warning on its trajectory's energy.", "known_errors": ["Against 15 barriers of small molecules on Ru, Rh, Ir and NiAl, derived from measurements (three are those of functionals that match molecular beams, one of them RPBE), the mean absolute error was 0.41 eV (46% of the mean size) in rev-vdW-DF2, 0.50 (55%) in r²SCAN+rVV10, 0.35 (39%) in optB88-vdW and 0.16 (18%) in RPBE. On average rev-vdW-DF2 put the 7 from the gas 0.56 eV (77%) too low, the 5 splittings on the surface 0.29 eV (31%) too low and the 3 recombinations 0.28 eV (22%) too high. In rev-vdW-DF2, 29 differences between them of over 0.2 eV (0.87 on average) were 58% off, and 86% had the right sign. So rev-vdW-DF2 missed our pass mark (0.2 eV and 25%, with differences under 50% off and 85% right in sign). RPBE met it. Trends between faces are barely tested. No measured case had a halogen, a precursor or a large ligand, or was on Mo or a silicide.", "A random 162 steps were searched again on PET-MAD alone, about three times as hard and from another seed. In rev-vdW-DF2 its top was over 0.1 eV lower (about 14% of a typical barrier) in 24, and that much higher in 11. Only 10 of the lower ones were converged saddles that lead to the products, and those were at most 0.5 eV lower.", "As a test of the program alone, VASP made r²SCAN+rVV10 single points on the same structures for 1099 steps of smaller fragments without spin. Its barriers differed from our DFT code's by a mean 0.004 eV (0.6% of their mean size), and by at most 0.03."], "outcome": "The top is a saddle that was converged on DFT's forces, with a negative curvature along its mode. DFT relaxations from its two sides gave the structures before and after it. Those could stop at 0.05 eV/Å, so either may be a shelf and no true minimum.", "top_above_the_reactants_eV": {"rev-vdW-DF2": 0.73, "r²SCAN+rVV10": 0.72, "optB88-vdW": 0.7, "RPBE": 0.66, "range": "0.07 eV, 10% of their mean size (0.03 eV without RPBE)"}, "reaction_energy_eV": {"rev-vdW-DF2": -0.98, "r²SCAN+rVV10": -1.06, "optB88-vdW": -0.95, "RPBE": -1.63, "range": "0.68 eV, 59% of their mean size (0.11 eV without RPBE)", "signs": "agree"}, "rates": {"about": "By transition-state theory, at kT/h over the highest in free energy of the top and the two sides, with no tunnelling, diffusion or count of equivalent paths. Where two fragments meet, a constant is per site, and is to be multiplied by both coverages. The adsorbate's atoms vibrate harmonically on a rigid slab, with imaginary modes and those under 50 cm⁻¹ raised to that, which understates the entropy of what is loosely bound.", "°C": [200, 300, 400], "forward": {"rev-vdW-DF2_zero_point_change_to_the_top_eV": -0.05, "rev-vdW-DF2_prefactor_over_the_top_at_300_°C_per_s": "2.4e+13", "log10_rate_constant_per_s": {"rev-vdW-DF2": [6.1, 7.5, 8.4], "r²SCAN+rVV10": [6.2, 7.5, 8.4], "optB88-vdW": [6.4, 7.7, 8.6], "RPBE": [6.8, 8.0, 8.9], "range": [0.7, 0.5, 0.5], "range_without_RPBE": [0.3, 0.2, 0.2]}}, "backward": {"rev-vdW-DF2_zero_point_change_to_the_top_eV": -0.03, "rev-vdW-DF2_prefactor_over_the_top_at_300_°C_per_s": "2.9e+11", "log10_rate_constant_per_s": {"rev-vdW-DF2": [-6.4, -3.3, -1.1], "r²SCAN+rVV10": [-7.2, -3.9, -1.6], "optB88-vdW": [-5.8, -2.8, -0.7], "RPBE": [-12.6, -8.4, -5.4], "range": [6.8, 5.6, 4.7], "range_without_RPBE": [1.4, 1.1, 0.9]}}}, "in_rev-vdW-DF2": {"apart": {"CH3C(O)2CC(CH)O*": "C to 2 Ru (×2); C to 1 Ru; O to 1 Ru (×2); O to 2 Ru", "CH3C(O)O*": "O to 1 Ru (×2)", "CHC(C)O*": "C to 3 Ru; C to 1 Ru; C to 2 Ru; O to 1 Ru"}, "along_the_path": {"before": {"eV_against_the_top_on_the_structures_mesh": -0.73, "parting_C5–C6_Å": 1.54, "bonded": "C to 2 Ru (×2); C to 1 Ru; O to 1 Ru (×2); O to 2 Ru"}, "top": {"eV_against_the_top_on_the_structures_mesh": 0.0, "parting_C5–C6_Å": 2.16, "bonded": "C to 2 Ru (×2); C to 1 Ru; O to 1 Ru (×2); O to 2 Ru"}, "after": {"eV_against_the_top_on_the_structures_mesh": -0.56, "parting_C5–C6_Å": 3.49, "bonded": "C to 2 Ru; C to 1 Ru; O to 1 Ru (×2); C to 4 Ru; O to 2 Ru"}}, "at_the_top": {"bonds_to_the_slab_Å": {"C1–Ru(s)": [2.05, 2.14], "C3–Ru(s)": [2.53], "O4–Ru(s)": [2.1], "C5–Ru(s)": [1.96, 2.04], "O11–Ru(s)": [2.12, 2.15], "O12–Ru(s)": [2.07]}, "own_bonds_Å": {"C1–C3": 1.47, "C3–O4": 1.31, "C3–C5": 1.46, "C6–C7": 1.5, "C6–O11": 1.34, "C6–O12": 1.29}, "bader_charge_e": -1.78, "bader_charges_e": {"C1": -0.35, "C3": 0.65, "O4": -1.05, "C5": -0.42, "C6": 1.34, "C7": 0.04, "O11": -1.08, "O12": -1.07}, "work_function_eV": {"clean": 4.87, "with_it": 4.66}, "d_band_centre_of_the_bonded_atoms_when_clean_eV": -1.45, "largest_move_of_a_slab_atom_Å": 0.1, "wavenumbers_cm-1": "440i 109 162 184 201 244 251 283 294 308 314 371 412 456 513 555 610 631 660 731 851 906 982 990 1053 1146 1166 1221 1319 1346 1417 1424 2941 2952 3021 3061", "structure_Å": "C1 0.00 0.00 0.67; H2 -0.28 -0.83 1.34; C3 -0.83 1.20 0.84; O4 -2.07 1.08 1.24; C5 -0.20 2.47 0.53; C6 -1.14 4.20 1.42; C7 -0.65 4.13 2.84; H8 -1.11 4.97 3.40; H9 -0.96 3.19 3.29; H10 0.44 4.23 2.87; O11 -0.61 5.18 0.66; O12 -2.37 3.87 1.19; Ru(s) -0.43 -0.15 -1.42; Ru(s) 1.87 0.13 -0.15; Ru(s) -2.81 0.99 -0.72; Ru(s) -0.71 2.58 -1.44; Ru(s) 1.60 2.84 -0.14; Ru(s) -1.02 5.29 -1.44; Ru(s) 1.32 5.53 -0.14; Ru(s) -3.09 3.72 -0.74"}}, "run_times": ["a search for a fragment's poses with the learned potential PET-MAD (92 atoms): 881 s on 16 vCPUs (AMD EPYC).", "a search for a step's saddles with the learned potential PET-MAD, 2 runs (92 atoms): 1,471 to 1,764 s each on 16 vCPUs (AMD EPYC).", "rev-vdW-DF2 search for a saddle and its ends in our DFT code, with the learned potential PET-MAD choosing the steps, 2 runs (92 atoms): 841 to 1,323 s each on 16 vCPUs (AMD EPYC).", "rev-vdW-DF2 relaxation of a slab in our DFT code (80 atoms): 45 s on 16 vCPUs (AMD EPYC).", "rev-vdW-DF2 single point on a slab in our DFT code, with a search for lower electronic states, 3 runs (80 to 92 atoms): 31 to 407 s each on 16 vCPUs (AMD EPYC).", "r²SCAN+rVV10 single point on a slab in our DFT code, with a search for lower electronic states, 2 runs (80 to 92 atoms): 170 to 276 s each on 16 vCPUs (AMD EPYC).", "optB88-vdW single point on a slab in our DFT code, with a search for lower electronic states, 2 runs (80 to 92 atoms): 45 to 76 s each on 16 vCPUs (AMD EPYC).", "RPBE single point on a slab in our DFT code, with a search for lower electronic states, 2 runs (80 to 92 atoms): 39 to 85 s each on 16 vCPUs (AMD EPYC).", "searches for saddles and their ends with a learned potential, and not DFT (92 atoms): 30 s on one shared H100.", "rev-vdW-DF2 force constants of an adsorbate by finite differences in our DFT code, 2 runs (92 atoms): 935 to 1,183 s each on 16 vCPUs (AMD EPYC)."]}